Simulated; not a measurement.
{"formula": "Y2Pt3GaGe4", "space_group": "P-4m2", "property": "relaxed structure and formation energy", "method": {"name": "r²SCAN", "program": "our DFT code", "known_error": "On alloys and other crystals with few anions or none in our tests, it missed measured formation enthalpies by 0.05 eV per atom and volumes by 1.5% on average. Its competing phases and elements may have used any of our builds. Put on one zero, their energies agreed within 0.13 meV per atom in nine of ten, but about one magnetic run in fifty ended in another state."}, "notes": ["A learned potential took the relaxation's first steps, and DFT finished it. No distortion of lower symmetry was looked for, except any that an order of spins or orbitals brings, so the crystal may be unstable against one.", "The values with spin–orbit coupling rest on a further run, with no atom moved. All the others leave it out. In our tests on six compounds, our DFT code and VASP differed by 0.01 eV per atom on average in the coupling's effect on the formation energy.", "The hull is built from a list of measured and predicted phases of these elements, in the same method. Most of those were relaxed by a learned potential and then loosely by DFT, which in a few left the potential's cell as it was.", "In our tests the cohesive energies of 22 transition metals missed by 0.4 eV per atom on average, and a compound carries its elements' errors in proportion.", "The states at the Fermi level are averaged over about 0.1 eV.", "A label such as Pt1 counts that element's sites, in the structure's order.", "The formation energy is relative to hcp Y (ferromagnetic in r²SCAN, unlike the real metal; the moments lower that metal by about 40 meV per Y atom), fcc Pt, α-Ga and diamond Ge.", "Our list of phases has no other structure of this formula, so none was compared."], "values": {"formation_energy_eV_per_atom": -0.838, "energy_above_hull_meV_per_atom": 56, "cohesive_energy_eV_per_atom": 5.2, "band_gap_eV": 0.0, "states_at_fermi_level_per_eV_per_atom": 0.24, "unenhanced_sommerfeld_coefficient_mJ_per_K2_per_mol_of_atoms": 0.56, "density_g_per_cm3": 10.15, "volume_Å3_per_atom": 18.38, "magnetic_order": "none", "formation_energy_with_spin_orbit_eV_per_atom": -0.827, "band_gap_with_spin_orbit_eV": 0.0, "states_at_fermi_level_with_spin_orbit_per_eV_per_atom": 0.24, "dimensions_of_bonding": 3, "is_polar": false, "nearest_neighbours_Å": {"Pt–Ge": 2.42, "Ga–Ge": 2.58, "Y–Ge": 3.1}, "neighbours": {"Y": "8 Ge (4 at 3.10 and 4 at 3.48 Å), 6 Pt (4 at 3.17 and 2 at 3.38 Å) and 2 Ga at 3.38 Å", "Pt1": "4 Ge at 2.58 Å, 4 Ga at 2.89 Å and 4 Y at 3.38 Å", "Pt2": "5 Ge (1 at 2.42 and 4 at 2.54 Å) and 4 Y at 3.17 Å", "Ga": "4 Ge at 2.58 Å, 4 Pt at 2.89 Å and 4 Y at 3.38 Å", "Ge1 and Ge2": "4 Pt at 2.54 Å, 4 Ge at 2.89 Å and 4 Y at 3.48 Å [distorted cuboctahedron]", "Ge3": "3 Pt (1 at 2.42 and 2 at 2.58 Å), 2 Ga at 2.58 Å and 4 Y at 3.10 Å"}, "lowest_mixture_of_other_formulas": [{"formula": "Y3Pt4Ge6", "space_group": "P2_1/m", "share_of_atoms": 0.65, "formation_energy_eV_per_atom": -0.942, "structure_is_from": "the Materials Project"}, {"formula": "YPtGe2", "space_group": "Immm", "share_of_atoms": 0.2, "formation_energy_eV_per_atom": -0.937, "structure_is_from": "the Materials Project"}, {"formula": "PtGa2", "space_group": "Fm-3m", "share_of_atoms": 0.15, "formation_energy_eV_per_atom": -0.63, "structure_is_from": "the Materials Project"}], "energy_above_that_mixture_meV_per_atom": 56}, "structure": {"cell": {"a": 4.087, "c": 11.003}, "sites": [["Y", "2g", 0, 0.5, 0.2446], ["Pt", "1a", 0, 0, 0], ["Pt", "2g", 0, 0.5, 0.6378], ["Ga", "1b", 0.5, 0.5, 0], ["Ge", "1c", 0.5, 0.5, 0.5], ["Ge", "1d", 0, 0, 0.5], ["Ge", "2g", 0, 0.5, 0.8574]], "relaxed_in": "r²SCAN", "before_relaxation": {"source": "a calculated one from the Alexandria database", "space_group": "P-4m2", "cell": {"a": 4.137, "c": 11.03}, "sites": [["Y", "2g", 0, 0.5, 0.242], ["Pt", "1a", 0, 0, 0], ["Pt", "2g", 0, 0.5, 0.6366], ["Ga", "1b", 0.5, 0.5, 0], ["Ge", "1c", 0.5, 0.5, 0.5], ["Ge", "1d", 0, 0, 0.5], ["Ge", "2g", 0, 0.5, 0.8573]]}}, "notes_on_the_results": {"notes": ["No lower state came from starting with parallel spins."]}, "run_times": {"relaxation_and_ground_state": ["The learned potential PET-MAD, first guess at the structure, which DFT may not use (10 atoms): 12 s on 4 vCPUs (AMD EPYC).", "Our DFT code, r²SCAN single point, 5 runs (10 atoms): from 12 s (196 k-points, light settings) to 28 s (486 k-points) on 4 vCPUs (AMD EPYC), summing to 91 s.", "Our DFT code, r²SCAN relaxation (10 atoms, 196 k-points, 6 steps): 31 s on 4 vCPUs (AMD EPYC).", "Our DFT code, r²SCAN single point with band energies (10 atoms, 256 k-points, bands at 126 k-points): 13 s on 16 vCPUs (AMD EPYC).", "Our DFT code, r²SCAN single point with density of states (10 atoms, 147 k-points, 1,176-point k-mesh for the density of states): 32 s on 4 vCPUs (AMD EPYC).", "Our DFT code, r²SCAN+SOC single point with density of states (10 atoms, 147 k-points, 1,176-point k-mesh for the density of states): 39 s on 16 vCPUs (AMD EPYC).", "Together these used 25 vCPU-minutes."]}}